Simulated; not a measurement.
{"formula": "Sc5SbSe5", "space_group": "C2/m", "property": "electric field gradients and quadrupole couplings", "method": {"name": "r²SCAN", "program": "dft", "known_error": "In our tests on 74 crystals, 83 quadrupole couplings of various elements lay typically 10% from the measured ones, and within 25% four times in five, though small ones can be far off."}, "notes": ["The gradients are for atoms at rest. Vzz is the tensor's principal value of largest size. A coupling is the size of eQVzz/h, for the isotope's tabulated quadrupole moment Q (Stone, IAEA, INDC(NDS)-0833, 2021). A site's number counts its element's sites in the structure's order.", "Spin–orbit coupling is left out, which can move the gradients at and beside Sb. In our tests it moved some heavy elements' by next to nothing, and Bi's in Bi₂Se₃ by over half."], "caution": "Some of these results are doubtful; see the notes after them.", "values": {"sites": {"Sc1": {"Vzz_1e21_V_per_m2": -2.94, "asymmetry": 0.23, "isotope": "45Sc", "quadrupole_coupling_size_MHz": 15.6, "highest_NQR_line_MHz": 3.33}, "Sc2": {"Vzz_1e21_V_per_m2": -1.59, "asymmetry": 0.61, "isotope": "45Sc", "quadrupole_coupling_size_MHz": 8.44, "highest_NQR_line_MHz": 1.74}, "Sc3": {"Vzz_1e21_V_per_m2": 2.13, "asymmetry": 0.84, "isotope": "45Sc", "quadrupole_coupling_size_MHz": 11.3, "highest_NQR_line_MHz": 2.25}, "Sb": {"Vzz_1e21_V_per_m2": 1.47, "asymmetry": 0.18, "Vzz_axis": "towards a neighbouring Sc", "isotope": "121Sb", "quadrupole_coupling_size_MHz": 19.2, "highest_NQR_line_MHz": 5.74}, "Se1": {"Vzz_1e21_V_per_m2": -8.61, "asymmetry": 0.25}, "Se2": {"Vzz_1e21_V_per_m2": -4.16, "asymmetry": 0.35}, "Se3": {"Vzz_1e21_V_per_m2": -4.57, "asymmetry": 0.08}}}, "structure": {"cell": {"a": 12.305, "b": 5.545, "c": 7.801, "beta": 108.23}, "sites": [["Sc", "2a", 0, 0, 0], ["Sc", "4i", 0.3316, 0, 0.6544], ["Sc", "4i", 0.3342, 0, 0.1802], ["Sb", "2b", 0, 0.5, 0], ["Se", "2d", 0, 0.5, 0.5], ["Se", "4i", 0.1647, 0, 0.3344], ["Se", "4i", 0.1714, 0, 0.8391]], "relaxed_in": "r²SCAN", "starting_structure": "a calculated one from the Alexandria database"}, "ground_state": {"method": "r²SCAN", "program": "dft", "energy_above_hull_meV_per_atom": 38, "magnetic_order": "none"}, "notes_on_the_results": {"notes": ["At Sb, a coarser mesh of k-points changes the gradient by 10%.", "By Löwdin's projections, Sb's p orbital along the axis of Vzz holds 1.37 electrons, and the two across it 1.37 each on average. These counts move charge from anions to cations, so they compare only between sites with like neighbours, and to about 0.03 electron. In our tests an imbalance of under 0.2 electron followed the gradient poorly.", "At Sc1, Sc2, Sc3, Se1, Se2 and Se3, a coarser mesh of k-points may change the gradient by up to a quarter, or by 0.04 × 10²¹ V/m² where it is small.", "Where the asymmetry is near 1, Vzz's sign and axis say little."]}, "run_times": {"this_property": ["r²SCAN single point with electric field gradients, 2 runs (11 atoms): 9 s (405 k-points) and 31 s (864 k-points) on 16 vCPUs (AMD EPYC).", "r²SCAN single point (11 atoms, 405 k-points): 18 s on 16 vCPUs (AMD EPYC).", "Together these used 15 vCPU-minutes."]}}